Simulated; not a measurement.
{"formula": "Rb2AgLuI6", "space_group": "Fm-3m", "property": "refractive index and optical absorption", "method": {"name": "r²SCAN+rVV10 by independent particles, moved to HSE06's gap, without excitons, local fields, phonons or spin–orbit coupling", "program": "dft", "known_error": "In our tests on 54 crystals with direct gaps over 1.2 eV, it missed the refractive index measured below the gap by 3% on average, while Abbe numbers were about a quarter too high, and absorption near the edge was often only half the measured."}, "notes": ["If p, d or f levels of I form a band edge, spin–orbit coupling mixes them, which can brighten a weak or forbidden transition, though not one that parity forbids.", "The onsets share the error of HSE06's gap. In our tests on 80 compounds of Cu or Ag, HSE06 missed the measured gap by 0.35 eV on average, and was usually too narrow.", "The remaining notes are on the crystal's structure and ground state.", "r²SCAN+rVV10 puts Cu's and Ag's filled d levels too high, so such a compound's gap is typically 1 to 2 eV too narrow, and can close.", "With spin–orbit coupling a gap in r²SCAN+rVV10 is usually too narrow, so it needn't be nearer the real one than the gap without."], "caution": "Some of these results are doubtful; see the notes after them.", "structure": {"cell": {"a": 11.831}, "sites": [["Rb", "8c", 0.25, 0.25, 0.25], ["Ag", "4a", 0, 0, 0], ["Lu", "4b", 0.5, 0.5, 0.5], ["I", "24e", 0.2513, 0, 0]], "relaxed_in": "r²SCAN+rVV10", "starting_structure": "a calculated one from the Open Quantum Materials Database"}, "values": {"refractive_index_at_long_wavelengths": 2.01, "electronic_permittivity": 4.05, "refractive_index_at_589_nm": 2.1, "abbe_number": 16, "onset_of_direct_absorption_at_1_per_μm_eV": 3.67, "onset_above_band_gap_eV": 0.42, "onset_of_direct_absorption_at_10_per_μm_eV": 4.19, "direct_absorption_at_589_nm_per_μm": 0, "efficiency_of_an_ideal_solar_cell_0.5_μm_thick_by_direct_absorption_percent": 0.6}, "ground_state": {"method": "r²SCAN+rVV10", "program": "dft", "energy_above_hull_meV_per_atom": 48, "magnetic_order": "none"}, "notes_on_the_results": {"notes": ["Every transition is moved up by 0.49 eV, which makes the least direct gap 3.33 eV, as in HSE06. The band gap in HSE06 is 3.25 eV, and without phonons nothing is absorbed between the two.", "The transition across r²SCAN+rVV10's least direct gap, at Γ, is forbidden or nearly so: its Kane energy 2|p|²/m is under 0.01 eV. The first transition at that point whose mean Kane energy is 1 eV or more lies 0.38 eV higher.", "Direct absorption that is under 1 per μm, but can still matter in a thick piece, begins at the least direct gap of 3.33 eV.", "Up to 10 eV, the mean ε₂, smoothed by 0.1 eV, has 5 peaks, of which the lowest in energy and the most prominent are 4.1 at 4.4 eV, 4.7 at 5.2 eV, 6.1 at 6.5 eV and 6.2 at 7.3 eV.", "Spin–orbit coupling, which is left out, narrows the least direct gap by 0.24 eV, and may move the onsets by as much."]}, "run_times": {"this_property": ["HSE06 single point with band energies (10 atoms, 3×3×3 k-mesh, bands at 3 k-points): 41 s on 16 vCPUs (Intel Xeon).", "r²SCAN+rVV10 single point with independent-particle optics (10 atoms, 4×4×4 k-mesh, 156 bands, k·p interpolation between the k-points): 1.7 min on 4 vCPUs (Intel Xeon).", "r²SCAN+rVV10 single point with independent-particle optics (10 atoms, 4×4×4 k-mesh, 1 k-point for the optics, 32 empty bands): 71 s on 4 vCPUs (Intel Xeon).", "Together these used 23 vCPU-minutes."]}}